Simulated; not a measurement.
{"formula": "La2Ni5B4", "space_group": "C2/m", "property": "surface energy and work function", "of": {"face": "(2 0 -1)", "termination": "B, with La at 0.66 Å beneath it as cut"}, "method": {"name": "r²SCAN on a slab", "program": "dft", "known_error": "In our r²SCAN tests, work functions were 0.2 eV too low on average and up to 0.7 (37 faces of 16 crystals), and five elements' mean surface energies within 21% of measurement; compounds' are untested."}, "notes": ["The slab has no spin, so any moment that Ni would take up at the face is left out.", "The surface stress is rough: in our test on one face of a metal, it went from 0.8 to 1.9 N/m with the mesh and the thickness.", "The slab is bare and stoichiometric. A learned potential (PET-OMat) chose its cut and starting positions, from which r²SCAN relaxed it. A reconstruction may have been missed, and no other thickness was tried."], "values": {"surface_energy_J_per_m2": 1.79, "work_function_eV": 3.41, "tensile_surface_stress_averaged_over_directions_N_per_m": 2.3, "outer_atoms_move_out_from_slab_middle_A": {"B": -0.15}}, "structure": {"cell": {"a": 9.751, "b": 5.123, "c": 6.78, "beta": 124.87}, "sites": [["La", "4i", 0.2743, 0, 0.8526], ["Ni", "2a", 0, 0, 0], ["Ni", "8j", 0.0776, 0.2525, 0.3746], ["B", "4i", 0.2212, 0, 0.3403], ["B", "4i", 0.403, 0, 0.3646]], "relaxed_in": "r²SCAN", "starting_structure": "a measured one from the Crystallography Open Database", "slab": {"atoms": 33, "thickness_A": 14.4, "surface_cell": {"a": 5.12, "b": 6.21, "gamma": 114.4}}}, "ground_state": {"method": "r²SCAN", "program": "dft", "energy_above_hull_meV_per_atom": 3, "magnetic_order": "none"}, "notes_on_the_results": {"notes": ["The cut breaks 20.7 La–Ni (3.13 to 3.35 Å), 13.8 Ni–B (2.09 Å), 6.9 La–B (2.94 Å), 6.9 La–La (3.44 Å) and 3.5 B–B (1.73 Å) bonds per nm², for the two new faces together."]}, "run_times": {"this_property": ["The learned potential PET-OMat, first guess at the structure, which DFT may not use (11 atoms): 8 s on 4 vCPUs (AMD EPYC).", "The learned potential PET-OMat, screening and relaxations of candidate slabs, 3 runs (at most 112 atoms): from 46 s (1 face) to 3.6 min (13 faces) on 16 vCPUs (Intel Xeon), summing to 5.3 min.", "r²SCAN relaxation in a fixed cell, 4 runs (cell with vacuum): from 44 s (22 atoms, 64 k-points, 5 steps) to 62 s (33 atoms, 42 k-points, 7 steps) on 16 vCPUs (AMD EPYC), summing to 3.5 min.", "r²SCAN single point, 8 runs: from 37 s (22 atoms, 121 k-points, cell with vacuum) to 79 s (44 atoms, 60 k-points, cell with vacuum) on 16 vCPUs (AMD EPYC), summing to 7.0 min.", "Together these used 4.2 vCPU-hours.", "These runs were for 4 cuts of its faces together."]}}